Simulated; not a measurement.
{"formula": "Li4EuN2", "space_group": "I4_1/amd", "property": "magnetic ordering temperature, exchange couplings and magnons", "method": {"name": "r²SCAN+U (U = 5.4 eV on Eu) linear response, with a classical Monte Carlo", "program": "The DFT code and UppASD 6.0.2"}, "notes": ["These values belong to the calculated collinear order, which may well not be the real one, and another order would have others.", "The spins are turned slightly, with all the electrons free to relax, and the energy is mapped on E = −Σ J e·e over pairs of unit vectors, so a positive J favours parallel spins.", "The model leaves out anisotropy, which can hold a collinear order against a small gain.", "The Curie–Weiss temperature is much rougher than an ordering temperature, and can have the wrong sign where couplings compete.", "A coupling's neighbours are the number of such pairs that an atom of its first site has, on average.", "The remaining notes are on the crystal's structure and ground state.", "r²SCAN can make the volume of a compound of divalent Eu 5% too small. It also binds trivalent Eu too weakly, by about 0.6 eV for each Eu atom beyond its usual error, in our test against measurement.", "r²SCAN can choose the wrong magnetic order in a metal."], "caution": "Some of these results are doubtful; see the notes after them.", "values": {"curie_temperature_K": null, "mean_field_temperature_K": null, "curie_weiss_temperature_K": 58, "model_keeps_the_order": false, "magnon_bandwidth_meV": null, "mean_spins_with_what_they_induce_μB": {"Eu": 7.0}, "chief_couplings": [{"pair": "Eu–Eu", "distance_Å": 3.78, "neighbours": 4, "J_meV": 3.99}, {"pair": "Eu–Eu", "distance_Å": 5.35, "neighbours": 4, "J_meV": -0.13}, {"pair": "Eu–Eu", "distance_Å": 7.56, "neighbours": 4, "J_meV": -0.05}, {"pair": "Eu–Eu", "distance_Å": 8.61, "neighbours": 4, "J_meV": -0.06}]}, "structure": {"origin_choice": 2, "cell": {"a": 3.782, "c": 25.917}, "sites": [["Li", "8e", 0, 0.25, 0.3063], ["Li", "8e", 0, 0.25, 0.7707], ["Eu", "4a", 0, 0.75, 0.125], ["N", "8e", 0, 0.25, 0.0597]], "relaxed_in": "r²SCAN", "starting_structure": "a calculated one, made by putting other elements into a structure from the Materials Project or the Crystallography Open Database and relaxing it with the learned potential PET-OMat"}, "ground_state": {"method": "r²SCAN", "program": "dft", "energy_above_hull_meV_per_atom": 3, "magnetic_order": "ferromagnetic", "kind_of_order_is_decided_in_this_method": false}, "notes_on_the_results": {"notes": ["Europium's couplings are weak, so they can be sensitive to the PAW data, to the U, and to the orbitals on which that acts, which here are orthogonalised pseudo-atomic ones.", "In this calculation it is an insulator.", "All of one atom's couplings add up to: Eu +15.0 meV. The model fades them out between 7 and 14 Å, and each sum is of the faded ones, though the chief couplings are given whole.", "Cooled in UppASD, the model ends in another collinear order, 0.22 meV per spin below this order. That gain is 2.9% of the cooled state's energy. In that state the Eu–Eu pairs at 6.75 Å that are parallel in this order have a mean cosine of −1.00, and the Eu–Eu pairs at 8.61 Å that are parallel in this order have a mean cosine of −1.00.", "In a classical Monte Carlo (UppASD) the cooled state orders at 31 K, against 60 K in mean field. Since that state isn't the collinear order that was calculated, neither of its temperatures is given as a value.", "The response is on a k-mesh of 144 points, with a smearing of 0.05 eV.", "The remaining notes are on the crystal's structure and ground state.", "The magnetic order is undecided, since the lowest states are too close to rank with confidence.", "r²SCAN puts europium's filled 4f states too high, which often closes a gap, and then makes its magnetic order unreliable. In that functional the crystal's electrons nearly fill whole bands, so the real one may well be a semiconductor."]}, "run_times": {"this_property": ["r²SCAN+U single point (14 atoms, 100 k-points, spin-polarised, light settings): 14 s on 4 vCPUs (Intel Xeon).", "r²SCAN+U single point with exchange couplings (14 atoms, 144 k-points, spin-polarised): 4.5 min on 4 vCPUs (Intel Xeon).", "UppASD, classical Heisenberg Monte Carlo temperature scan with the model's ground state (2 spins and 120 couplings per cell, supercells of some thousands of spins): 4.3 min on 2 vCPUs (AMD EPYC).", "Together these used 28 vCPU-minutes."]}}